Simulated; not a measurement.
{"material": "amorphous SiO₂/largely crystalline HfO₂ with an oxide layer of 75% Yb and 25% Mg", "family": "dipole layers between amorphous silica and largely crystalline hafnia", "design": {"dopant": "Mg", "codopant": "Yb", "share": 75}, "added_cations_1e14_per_cm2": {"Mg": 1.81, "Yb": 5.44}, "method": "Learned potentials made this structure. NEP89 quenched the two films, and PET-MAD relaxed them, and then, with every mass set to 25 u, melted the middle of the stack at 5000 K, held it at 3200 K for 4.5 ps, cooled it to 1400 K in 9 ps and then to 100 K, and relaxed it. r²SCAN in VASP at 420 eV (PAW, Γ point, dipole correction) then relaxed it for up to 12 steps, towards 0.12 eV/Å. Atoms tagged 0 stayed where the potentials put them, and those tagged 2 moved as one body. A threshold shift is the vacuum step of a blank, which is the same stack with a layer of HfO₂, less this stack's. The learned potential is poor for open 4f shells, so it melted Lu in place of Yb, and only the DFT relaxation tells the two apart. There Yb is trivalent, with its 4f electrons held in the core, so their levels are left out of the gap. Our DFT code has no PAW file of Eu, Gd or Yb with 4f in the core, so VASP calculated these cells. The undoped ones are our DFT code's.", "check_against_measurements": "This method missed its check: for six elements, differences between mean shifts were 0.32 V off, where 0.25 was allowed and predicting no change gives 0.44. That supports a large change's direction, and not its size. The other quantities are unchecked. No measured shift was compared for Yb.", "limits": "There is no silicon channel, gate metal or fixed charge, and the layer was put at the interface by hand. The potentials have no explicit long-range electrostatics. PET-MAD's energies favour large dipoles more than r²SCAN's do, so it probably exaggerates differences between layers. The slab's free faces can set its gap. The melt's height is fixed by an assumed volume for each oxide, which the added thickness mostly repeats.", "note": "This is one small glass. Its step scatters from glass to glass by 0.6 to 1.2 V, depending on the layer, so only the mean of many is a prediction. A state's shares are of its weight inside VASP's PAW spheres, and another division would give other shares.", "zero_of_the_shifts": "The blank only adds HfO₂ to HfO₂, which should shift nothing, yet its vacuum step lies 0.26 ± 0.05 V from that of the stack with no layer, for an unknown cause. So the zero of these shifts is unsure by about that much, and those from the blank were mostly more negative than the measured ones.", "threshold_shift_of_all_cells_V": {"mean": -0.277, "standard_error": 0.067, "cells": 126, "mean_from_the_stack_with_no_layer": -0.003}, "r2SCAN": {"vacuum_step_hafnia_less_silica_eV": -2.432, "slab_gap_eV": 3.72, "highest_filled_state_shares": {"Si": 0.0, "O": 0.89, "Hf": 0.03, "Mg": 0.0, "Yb": 0.08}, "lowest_empty_state_shares": {"Si": 0.0, "O": 0.15, "Hf": 0.85, "Mg": 0.0, "Yb": 0.0}, "threshold_shift_V": 0.738, "largest_force_left_eV_per_angstrom": 0.211, "dopants": {"Mg": {"effective_coordination_number": 5.01, "oxygen_bond_angstrom": 2.06, "share_of_its_oxygens_on_Si": 0.91, "share_of_its_oxygens_on_Hf": 0.27}, "Yb": {"effective_coordination_number": 5.13, "oxygen_bond_angstrom": 2.22, "share_of_its_oxygens_on_Si": 0.69, "share_of_its_oxygens_on_Hf": 0.46}}, "Si_O_Si_bridges": 36, "oxygens_on_one_Si": 24, "O_O_bonds": 0}, "structure_from_the_learned_potentials": {"cell_angstrom": [10.5, 10.5, 29.0], "elements": "Si O O O O O Si O O O O O Si Si O Si O O O Si O O O Si O Si Si Si O O Si Si O Si Si Si O O O Si Si O Si O O Si O O O O O Si O Si O O O O Si O Si O Si O O O O O O O O O O O O O O O Hf Hf O O O O O Hf Hf Hf Hf O O O O O O O Hf O Hf Hf O Hf O Hf Hf O O O O O Hf O O O O O O Hf O O O Hf O O Hf Hf O Hf O O Hf O Hf Hf O Hf O O O O O O Hf Hf O O Mg O O O O Yb Yb Yb O Yb Yb O O Yb Mg O O", "tags": "1101111100111111100001001000011101100010000010000010101010100010111001111112221212212121112122112122222122211121121221121211111222122122111222111111111111111111111", "positions_angstrom": [[3.415, 1.217, 11.471], [0.463, 7.191, 12.319], [5.498, 1.942, 7.829], [5.738, 6.364, 10.505], [2.813, 5.212, 16.041], [3.529, 7.702, 10.22], [2.444, 6.728, 9.476], [8.84, 8.545, 13.592], [8.62, 5.064, 6.729], [3.021, 6.167, 8.035], [3.592, 3.561, 13.927], [6.119, 2.829, 14.371], [5.143, 7.866, 10.58], [9.595, 8.189, 12.232], [2.41, 9.648, 14.683], [5.717, 5.114, 11.518], [7.913, 4.387, 16.454], [2.45, 4.68, 5.826], [6.457, 4.384, 8.058], [3.416, 8.642, 6.29], [3.221, 0.674, 7.469], [8.282, 5.92, 9.216], [1.993, 8.897, 7.086], [6.089, 3.212, 7.007], [1.132, 4.56, 12.786], [8.752, 9.887, 7.351], [2.376, 6.126, 6.52], [6.188, 8.374, 7.841], [5.011, 3.895, 6.003], [3.937, 1.41, 9.922], [6.121, 7.445, 16.662], [4.61, 2.271, 14.011], [9.232, 0.253, 6.052], [8.45, 5.741, 10.781], [0.74, 5.685, 11.737], [0.744, 7.982, 7.613], [3.233, 3.182, 7.822], [9.786, 8.64, 7.524], [1.097, 7.583, 9.148], [7.53, 5.58, 7.845], [8.826, 3.444, 6.63], [0.48, 1.343, 7.669], [0.002, 1.269, 6.11], [3.533, 9.895, 5.26], [1.929, 5.601, 10.551], [3.462, 3.5, 6.222], [7.404, 2.807, 6.159], [4.726, 8.61, 7.223], [8.807, 0.345, 8.67], [3.287, 2.171, 5.316], [5.759, 5.567, 13.121], [3.953, 1.818, 8.371], [2.649, 10.282, 11.669], [2.821, 0.724, 5.863], [4.078, 7.745, 14.647], [9.991, 2.781, 5.703], [4.372, 1.289, 15.319], [9.069, 2.975, 8.172], [8.913, 4.707, 15.192], [6.768, 6.92, 7.423], [9.789, 1.638, 8.73], [0.836, 6.633, 6.682], [8.168, 1.193, 19.016], [7.237, 9.408, 7.177], [5.24, 8.423, 12.089], [10.303, 1.819, 10.21], [4.687, 3.998, 11.202], [3.229, 7.18, 5.609], [1.272, 0.677, 5.349], [8.371, 7.189, 11.552], [10.087, 9.44, 11.417], [5.984, 8.639, 9.433], [9.965, 6.647, 17.775], [5.506, 6.002, 16.061], [2.179, 3.886, 18.299], [10.099, 5.436, 23.691], [2.042, 5.442, 23.73], [7.61, 3.694, 21.922], [4.149, 5.428, 17.736], [0.894, 0.186, 23.311], [3.093, 6.236, 12.812], [10.136, 3.686, 21.734], [2.043, 8.935, 23.73], [8.013, 5.742, 20.096], [4.843, 5.448, 23.672], [5.244, 10.461, 19.513], [3.474, 8.94, 22.196], [1.064, 0.221, 15.554], [8.27, 5.461, 18.131], [3.528, 1.242, 19.668], [4.845, 1.947, 23.674], [6.222, 8.694, 19.81], [10.136, 7.188, 21.734], [4.884, 7.192, 21.714], [10.496, 4.942, 15.597], [0.414, 1.133, 13.9], [8.727, 5.444, 22.218], [9.896, 5.138, 11.038], [8.726, 1.944, 22.218], [0.894, 7.188, 23.313], [7.612, 7.196, 21.923], [6.134, 0.196, 23.306], [4.843, 8.945, 23.67], [9.457, 8.652, 17.919], [0.895, 3.687, 23.313], [2.356, 0.188, 21.912], [4.883, 3.691, 21.717], [10.2, 9.568, 16.446], [1.639, 2.125, 16.13], [3.882, 5.998, 19.84], [6.136, 3.695, 23.305], [9.087, 2.138, 20.026], [0.648, 8.716, 19.216], [7.283, 5.445, 23.735], [4.595, 3.39, 17.426], [2.358, 3.691, 21.915], [10.099, 8.944, 23.69], [3.027, 2.092, 17.672], [8.134, 5.81, 14.307], [2.045, 1.937, 23.73], [3.226, 8.967, 20.087], [6.136, 7.195, 23.302], [9.906, 4.141, 18.207], [6.097, 5.513, 18.483], [1.954, 7.111, 19.733], [1.031, 5.297, 17.301], [2.395, 10.442, 17.48], [3.475, 1.94, 22.198], [7.286, 1.947, 23.74], [7.608, 0.197, 21.924], [0.353, 3.43, 19.732], [7.283, 8.947, 23.736], [3.474, 5.443, 22.198], [1.837, 10.39, 19.439], [2.355, 7.191, 21.911], [8.726, 8.946, 22.216], [7.985, 1.722, 17.521], [8.709, 10.126, 19.02], [1.112, 1.696, 19.104], [4.882, 0.194, 21.717], [10.103, 1.937, 23.686], [10.134, 0.184, 21.731], [6.075, 6.796, 20.038], [4.022, 5.741, 14.455], [4.846, 7.887, 17.569], [5.07, 0.493, 17.583], [7.309, 4.054, 13.402], [6.368, 8.55, 15.497], [6.68, 1.222, 19.705], [0.977, 5.441, 19.922], [4.578, 1.39, 12.622], [7.003, 7.571, 13.644], [3.097, 8.392, 12.871], [0.811, 3.207, 14.324], [2.248, 2.294, 11.754], [6.214, 2.244, 16.539], [0.587, 0.722, 11.749], [9.074, 3.427, 14.201], [7.595, 7.402, 17.477], [4.18, 9.534, 16.034], [2.938, 4.146, 11.984], [7.359, 4.669, 11.441], [2.339, 6.758, 17.858]]}, "structure_after_r2SCAN": {"cell_angstrom": [10.5, 10.5, 29.0], "elements": "Si O O O O O Si O O O O O Si Si O Si O O O Si O O O Si O Si Si Si O O Si Si O Si Si Si O O O Si Si O Si O O Si O O O O O Si O Si O O O O Si O Si O Si O O O O O O O O O O O O O O O Hf Hf O O O O O Hf Hf Hf Hf O O O O O O O Hf O Hf Hf O Hf O Hf Hf O O O O O Hf O O O O O O Hf O O O Hf O O Hf Hf O Hf O O Hf O Hf Hf O Hf O O O O O O Hf Hf O O Mg O O O O Yb Yb Yb O Yb Yb O O Yb Mg O O", "tags": "1101111100111111100001001000011101100010000010000010101010100010111001111112221212212121112122112122222122211121121221121211111222122122111222111111111111111111111", "positions_angstrom": [[3.485, 1.103, 11.481], [0.555, 7.069, 12.283], [5.498, 1.942, 7.829], [5.83, 6.256, 10.419], [3.178, 4.98, 15.871], [3.614, 7.642, 10.234], [2.485, 6.73, 9.461], [8.932, 8.427, 13.524], [8.62, 5.064, 6.729], [3.021, 6.167, 8.035], [3.906, 3.475, 13.788], [6.402, 2.575, 14.227], [5.244, 7.756, 10.547], [9.685, 8.046, 12.17], [2.742, 9.562, 14.487], [5.865, 4.958, 11.373], [8.26, 4.13, 16.255], [2.45, 4.68, 5.826], [6.457, 4.384, 8.058], [3.416, 8.642, 6.29], [3.221, 0.674, 7.469], [8.372, 5.921, 9.16], [1.993, 8.897, 7.086], [6.089, 3.212, 7.007], [1.312, 4.484, 12.7], [8.752, 9.887, 7.351], [2.376, 6.126, 6.52], [6.188, 8.374, 7.841], [5.011, 3.895, 6.003], [3.911, 1.402, 9.925], [6.496, 7.194, 16.565], [4.838, 2.145, 13.935], [9.232, 0.253, 6.052], [8.58, 5.617, 10.693], [0.852, 5.582, 11.667], [0.744, 7.982, 7.613], [3.233, 3.182, 7.822], [9.786, 8.64, 7.524], [1.138, 7.592, 9.155], [7.53, 5.58, 7.845], [8.826, 3.444, 6.63], [0.48, 1.343, 7.669], [0.002, 1.269, 6.11], [3.533, 9.895, 5.26], [2.026, 5.552, 10.49], [3.462, 3.5, 6.222], [7.404, 2.807, 6.159], [4.726, 8.61, 7.223], [8.807, 0.345, 8.67], [3.287, 2.171, 5.316], [5.982, 5.385, 12.984], [3.953, 1.818, 8.371], [2.742, 10.15, 11.587], [2.821, 0.724, 5.863], [4.345, 7.604, 14.546], [9.991, 2.781, 5.703], [4.507, 1.24, 15.287], [9.069, 2.975, 8.172], [9.225, 4.522, 14.974], [6.768, 6.92, 7.423], [9.789, 1.638, 8.73], [0.836, 6.633, 6.682], [8.732, 1.046, 18.71], [7.237, 9.408, 7.177], [5.394, 8.276, 12.064], [10.336, 1.776, 10.214], [4.808, 3.864, 11.064], [3.229, 7.18, 5.609], [1.272, 0.677, 5.349], [8.468, 7.027, 11.528], [10.142, 9.277, 11.301], [6.029, 8.61, 9.436], [10.387, 6.484, 17.509], [5.835, 5.828, 15.869], [2.625, 3.738, 18.05], [10.659, 5.358, 23.348], [2.602, 5.363, 23.387], [8.17, 3.615, 21.579], [4.561, 5.139, 17.593], [1.454, 0.108, 22.967], [3.311, 6.097, 12.725], [10.696, 3.607, 21.39], [2.603, 8.857, 23.387], [8.484, 5.642, 19.812], [5.404, 5.369, 23.328], [5.824, 10.407, 19.189], [4.034, 8.862, 21.852], [1.359, 0.059, 15.373], [8.701, 5.243, 17.913], [4.059, 1.085, 19.252], [5.405, 1.869, 23.33], [6.759, 8.702, 19.59], [10.696, 7.109, 21.391], [5.445, 7.114, 21.37], [10.81, 4.743, 15.376], [0.562, 0.864, 13.768], [9.287, 5.365, 21.875], [10.027, 5.02, 10.945], [9.286, 1.865, 21.874], [1.454, 7.11, 22.969], [8.172, 7.117, 21.579], [6.695, 0.117, 22.962], [5.404, 8.866, 23.326], [9.9, 8.455, 17.748], [1.456, 3.609, 22.969], [2.916, 0.109, 21.569], [5.444, 3.612, 21.374], [10.573, 9.347, 16.253], [1.876, 1.978, 15.893], [4.282, 5.795, 19.638], [6.696, 3.616, 22.962], [9.628, 2.01, 19.719], [1.136, 8.596, 18.934], [7.844, 5.367, 23.392], [5.034, 3.166, 17.198], [2.918, 3.612, 21.572], [10.659, 8.865, 23.346], [3.398, 1.96, 17.291], [8.38, 5.632, 14.153], [2.606, 1.858, 23.386], [3.722, 8.836, 19.778], [6.696, 7.117, 22.959], [10.368, 3.983, 17.948], [6.543, 5.169, 18.281], [2.386, 6.989, 19.453], [1.433, 5.157, 17.035], [2.858, 10.303, 17.176], [4.035, 1.862, 21.855], [7.846, 1.868, 23.397], [8.168, 0.118, 21.58], [0.887, 3.298, 19.423], [7.844, 8.868, 23.392], [4.034, 5.364, 21.854], [2.362, 10.26, 19.155], [2.916, 7.112, 21.567], [9.286, 8.868, 21.873], [8.617, 1.472, 17.17], [9.202, 9.962, 18.838], [1.621, 1.54, 18.822], [5.443, 0.115, 21.373], [10.664, 1.859, 23.343], [10.694, 0.105, 21.388], [6.44, 6.783, 19.556], [4.294, 5.597, 14.321], [5.388, 7.419, 17.752], [5.756, 0.149, 17.223], [7.541, 3.866, 13.238], [6.588, 8.375, 15.47], [7.206, 1.238, 19.308], [1.411, 5.324, 19.596], [4.7, 1.209, 12.588], [7.147, 7.383, 13.561], [3.277, 8.247, 12.789], [1.05, 2.945, 14.056], [2.326, 2.167, 11.914], [6.747, 2.064, 16.386], [0.659, 0.527, 11.619], [9.341, 3.263, 13.943], [7.985, 7.172, 17.329], [4.518, 9.455, 15.794], [3.098, 4.073, 11.9], [7.495, 4.501, 11.262], [2.789, 6.592, 17.606]]}, "run_times": ["melt and quench of 2 cells with the learned potential PET-MAD, 64 runs (163 atoms): 2,110 to 5,695 s each on 4 vCPUs (AMD EPYC, Intel Xeon).", "r²SCAN relaxation in VASP, 128 runs (163 atoms): 940 to 15,876 s each on 16 vCPUs (AMD EPYC, Intel Xeon).", "HSE06 single point in VASP, 4 runs (163 atoms): 1,570 to 2,206 s each on 16 vCPUs (AMD EPYC)."]}